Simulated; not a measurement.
{"formula": "PdCuSb2", "space_group": "P-3m1", "property": "electric field gradients and quadrupole couplings", "method": {"name": "r²SCAN", "program": "our DFT code", "known_error": "In our tests on 74 crystals, 83 quadrupole couplings of various elements lay typically 10% from the measured ones, and within 25% four times in five, though small ones can be far off."}, "notes": ["The gradients are for atoms at rest. Vzz is the tensor's principal value of largest size. A coupling is the size of eQVzz/h, for the isotope's tabulated quadrupole moment Q (Stone, IAEA, INDC(NDS)-0833, 2021).", "Spin–orbit coupling is left out, which can move the gradients at and beside Sb. In our tests it moved some heavy elements' by next to nothing, and Bi's in Bi₂Se₃ by over half.", "The gradient at Pd is what is left of large parts that cancel. In our repeats of gradients over 0.3 × 10²¹ V/m² that passed our other checks, our DFT code's and VASP's sizes differed by over a quarter at 3 of 36 sites of Pd and 12 of 55 of Pt."], "caution": "Some of these results are doubtful; see the notes after them.", "structure": {"cell": {"a": 4.184, "c": 5.286}, "sites": [["Pd", "1a", 0, 0, 0], ["Cu", "1b", 0, 0, 0.5], ["Sb", "2d", "1/3", "2/3", 0.2483]], "relaxed_in": "r²SCAN", "starting_structure": "a calculated one, made by putting other elements into a structure from the Materials Project or the Crystallography Open Database and relaxing it with the learned potential PET-OMat"}, "values": {"sites": {"Pd": {"Vzz_1e21_V_per_m2": -1.79, "asymmetry": 0.0, "isotope": "105Pd", "quadrupole_coupling_size_MHz": 28.6, "highest_NQR_line_MHz": 8.57}, "Cu": {"Vzz_1e21_V_per_m2": -3.72, "asymmetry": 0.0, "Vzz_axis": "along c (towards a neighbouring Pd)", "isotope": "63Cu", "quadrupole_coupling_size_MHz": 19.8, "highest_NQR_line_MHz": 9.89}, "Sb": {"Vzz_1e21_V_per_m2": 5.6, "asymmetry": 0.0, "isotope": "121Sb", "quadrupole_coupling_size_MHz": 73.5, "highest_NQR_line_MHz": 22.1}}}, "ground_state": {"method": "r²SCAN", "program": "our DFT code", "energy_above_hull_meV_per_atom": 45, "magnetic_order": "none"}, "notes_on_the_results": {"notes": ["By Löwdin's projections, Cu's d orbitals hold 9.74 electrons, and dxy + dx²−y² − (dxz + dyz)/2 − dz² is −0.02, with z along the axis of Vzz. These counts move charge from anions to cations, so they compare only between sites with like neighbours, and to about 0.03 electron. A positive imbalance makes Vzz more positive, but uneven p orbitals, which aren't counted, often outweigh it.", "At Pd and Sb, a coarser mesh of k-points may change the gradient by up to a quarter, or by 0.04 × 10²¹ V/m² where it is small."]}, "run_times": {"this_property": ["Our DFT code, r²SCAN single point with electric field gradients, 2 runs (4 atoms): 12 s (6,174 k-points) and 24 s (13,122 k-points) on 16 vCPUs (AMD EPYC).", "Our DFT code, r²SCAN single point (4 atoms, 3,159 k-points): 23 s on 4 vCPUs (AMD EPYC).", "Together these used 11 vCPU-minutes."]}}